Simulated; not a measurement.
{"formula": "CsSCN", "space_group": "Pnma", "property": "the elastic constants, and the bulk, shear and Young's moduli", "method": {"name": "small strains, starting from the crystal as relaxed in r²SCAN+D3", "program": "our DFT code", "run_in": "r²SCAN+D3", "as_run": ["Our DFT code strained the relaxed crystal, in r²SCAN+D3."], "in_general": "The cell is strained slightly along each independent direction, its atoms are relaxed, and the elastic constants are read from the stresses, in the ground state's own method and magnetic order. The moduli are Hill's means for a dense polycrystal at 0 K. They say how a perfect crystal gives at first, and nothing of when it yields or breaks. Our DFT code, VASP or ABINIT gives the forces and stresses, and our own scripts fit the constants to them. Outside our DFT code they also relax the atoms, and they correct VASP's stress for its cutoff."}, "notes": ["Our DFT code strained the relaxed crystal, in r²SCAN+D3."], "structure": {"cell": {"a": 7.958, "b": 6.231, "c": 8.368}, "sites": [["Cs", "4c", 0.176, 0.25, 0.1091], ["C", "4c", 0.1711, 0.25, 0.5603], ["N", "4c", 0.2852, 0.25, 0.4705], ["S", "4c", 0.0172, 0.25, 0.689]], "relaxed_in": "r²SCAN+D3", "starting_structure": "a calculated one from the Materials Project"}, "values": {"bulk_modulus_in_GPa": 15, "shear_modulus_in_GPa": 6, "Young's_modulus_in_GPa": 15}, "notes_on_the_results": {"notes": ["Elastic constants in GPa (atoms relaxed under strains of about 1%, x along a and y in the plane of a and b): C₁₁ = 20.2, C₁₂ = 7.8, C₁₃ = 16.2, C₂₂ = 26.5, C₂₃ = 6.3, C₃₃ = 30.9, C₄₄ = 2.9, C₅₅ = 9.3, C₆₆ = 3.7.", "A polycrystal, by Hill's mean: bulk modulus 15.1 GPa, shear modulus 5.5 GPa, Young's modulus 14.8 GPa, Poisson's ratio 0.34."]}, "run_times": {"this_calculation": ["Our DFT code, r²SCAN+D3 relaxation in a fixed cell for the elastic constants, 7 runs (16 atoms, 48 k-points): from 7 s (4 steps) to 19 s (5 steps) on 16 vCPUs, summing to 74 s."]}}